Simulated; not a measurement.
{"formula": "Na3InPa2Te6", "space_group": "C2/m", "property": "Bader charges", "method": {"name": "r²SCAN+rVV10, with Bader's analysis of the density", "program": "our DFT code", "known_error": "In our tests on over 100 crystals, our DFT code's and VASP's mean charges of an element differed by 0.01 e in the median, and by about 0.3 e at most, in perchlorates, where our DFT code's match a calculation with all the electrons."}, "notes": ["Sites are numbered by element in the order of the structure's list, and are given only where an element's atoms differ by 0.05 e or more.", "A Bader charge is not an oxidation state: in a salt it's usually smaller, and in an alloy it also counts how the atoms share the space.", "Our own script averages the atoms' charges, and gives any maximum of the density on a bond between two like atoms of a non-metal or metalloid to those atoms.", "The values leave out spin–orbit coupling.", "The remaining notes are on the crystal's structure and ground state.", "Few compounds of Pa have been made, so a missing competing phase is likelier than usual.", "A partly filled 5f shell has several states in r²SCAN, and a calculation can end in one that is up to 0.1 eV per atom above the lowest, with another gap and another ranking of the magnetic orders.", "r²SCAN+rVV10 can choose the wrong magnetic order, or give one to a crystal that really has none."], "caution": "The crystal's structure or ground state is in some doubt; see the notes after the results.", "structure": {"cell": {"a": 19.422, "b": 4.507, "c": 9.175, "beta": 100.15}, "sites": [["Na", "2a", 0, 0, 0], ["Na", "4i", 0.3444, 0, 0.6574], ["In", "2c", 0, 0, 0.5], ["Pa", "4i", 0.3364, 0, 0.1648], ["Te", "4i", 0.1703, 0, 0.079], ["Te", "4i", 0.1732, 0, 0.6088], ["Te", "4i", 0.4901, 0, 0.2376]], "relaxed_in": "r²SCAN+rVV10", "starting_structure": "a calculated one from the Alexandria database"}, "values": {"mean_charges_e": {"Na": 0.85, "In": 0.52, "Pa": 1.88, "Te": -1.14}, "charges_of_unlike_sites_e": {"Te1": -1.19, "Te2": -1.14, "Te3": -1.09}, "mean_basin_volumes_Å3": {"Na": 10.4, "In": 28.3, "Pa": 23.9, "Te": 48.0}}, "ground_state": {"method": "r²SCAN+rVV10", "program": "our DFT code", "energy_above_hull_meV_per_atom": 56, "magnetic_order": "antiferromagnetic"}, "notes_on_the_results": {"notes": ["The remaining notes are on the crystal's structure and ground state.", "The ground state's moments on protactinium are the spins alone, without the orbital moments that spin–orbit coupling brings. The real moments on protactinium, and their order, may be quite different, or they may vanish.", "The ground state's band edges weren't searched for again with spin–orbit coupling, so its gap with that may be too wide.", "In r²SCAN+rVV10, a gap as narrow as this crystal's is often half the real one, or less."]}, "run_times": {"this_property": ["Our DFT code, r²SCAN+rVV10 single point with Bader charges, with its SCF unconverged (24 atoms, 60 k-points, spin-polarised): 24 min on 16 vCPUs (Intel Xeon).", "Our DFT code, r²SCAN+rVV10 single point with Bader charges (24 atoms, 60 k-points, spin-polarised): 34 min on 32 vCPUs (Intel Xeon).", "Together these used 24 vCPU-hours."]}}